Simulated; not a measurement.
{"material": "A free film of rutile (P4₂/mnm) GeO2 with (101) faces, 6 layers of cations thick, at its crystal's own lattice, bare", "series": ["A free film of a compound in the phase rutile (P4₂/mnm) with (101) faces, 6 layers of cations thick, at its crystal's own lattice, bare. What changes is the compound.", "A free film of GeO2, about 1.5 nm thick, at its crystal's own lattice, bare. What changes is the phase and its face.", "A free film of rutile (P4₂/mnm) GeO2 with (101) faces, at its crystal's own lattice, bare. What changes is the thickness.", "A free film of rutile (P4₂/mnm) GeO2 with (101) faces, 6 layers of cations thick, bare. What changes is the strain."], "method": "Plane-wave PAW DFT in VASP 6.6.1, with static nuclei and a 600 eV cutoff, on a neutral periodic film of Ge12O24 with 14 Å of vacuum and a dipole correction. It was cut from the crystal's r²SCAN+rVV10 structure (indexed on a cell of 4.404, 4.404 and 2.875 Å at 90.0°, 90.0° and 90.0°), with a face of 4.404 × 5.259 Å at 90.0°. Energies are on a 2×3 k-mesh that is shifted off Γ. Levels are on a 4×4 one with Γ, which can miss a band's edge, and so are HSE06's energies, as differences from r²SCAN+rVV10's. One-shot HSE06 is HSE06's energy and levels on r²SCAN+rVV10's orbitals, without self-consistency. There is no vibrational energy, substrate or electrode. The learned potential PET-MAD, with an electrostatic term of ours, relaxed 163 arrangements of a face on 1 cut between the layers of cations, with the inside held, and then 10 whole films. It also relaxed 5 starts made from the forms that like films take at another thickness or strain, in a smaller cell or in a like compound. With steps from PET-MAD, r²SCAN+rVV10 relaxed 3 structures, and this is the lowest that keeps the phase. The others ended +0.04 and +0.07 eV from it. No larger cell was searched, and no other phase unless this film or a like one fell into it. Every atom was free, with no symmetry. The other functionals' values are single points on that structure and on its crystal's. By our own marks, a film keeps its phase if at most a twentieth of its middle layers' bonds break, as few are new, and as vectors they lie within 0.35 Å of the crystal's on average. A bond that moves by over 1.2 Å counts as broken.", "known_errors": ["r²SCAN+rVV10's bare surface energies, as means over Wulff shapes, against 17 measured on oxides, nearly all by calorimetry on powders: 28% off on average (our mark is 25%), and 7 are too large in size; the changes between them are 79% off (mark 50%), and 37 of 49 go the right way. This missed our marks. The measurements disagree too: monoclinic ZrO2 has 3.45 J/m² by its heat of solution (Radha et al., 2009), and 1.93 by that of adsorbing water (Drazin and Castro, 2015).", "r²SCAN+rVV10's shifts of the outer atoms, against 18 from diffraction on TiO2, Al2O3, MgO and ZnO: 64% off on average (our mark is 40%), and 12 are too large in size; 16 of 18 have the right sign. This missed our marks.", "The crystals' ionisation energies in HSE06, one-shot or self-consistent, against 9 from photoemission on oxides and GaN: 7% off on average (our mark is 10%), and 3 are too large in size; the changes between them are 71% off (mark 50%), and 24 of 27 go the right way. This missed our marks.", "A search with twice the effort, from another seed, found a lower form, by over 0.02 J/m², in 0 of 40 bare films that keep their phase. The largest gain was 0.00 J/m², or 0% of their mean surface energy.", "The records give the forms so found, but a film with no such start may have missed as much.", "In PBEsol, Quantum ESPRESSO's energies for each area differ from VASP's by 1.1% on average, in 82 of our bare films.", "On average over the 15 of our bare GeO2 films that had both, one-shot HSE06 differs from self-consistent HSE06 by 0.5% in the energy for each area, +0.01 eV (+0.1%) in the ionisation energy and -0.02 eV (-0.6%) in the gap."], "thickness_at_the_crystal's_density_nm": 1.44, "r²SCAN+rVV10_phase": "Of the 36 bonds that its middle has as cut, it has broken 0, and it has made 0 new. As vectors they lie 0.03 Å from the crystal's. The coordination there is 6.0. So it keeps its phase.", "energies": {"about": "The film's energy over that of its crystal, for the area of its two faces, so it's their mean.", "surface_energy_J_per_m2": {"r²SCAN+rVV10": 2.064, "r²SCAN": 1.791, "PBEsol": 1.607, "LDA": 1.944, "one-shot HSE06": 1.602, "spread_as_percent_of_the_main_value": 22}, "the_compound's_usual_phase": "rutile (P4₂/mnm)", "the_film's_energy_over_that_phase's_crystal_meV_per_cation": {"r²SCAN+rVV10": 497.4, "r²SCAN": 431.6, "PBEsol": 387.3, "LDA": 468.4, "one-shot HSE06": 386.0}}, "r²SCAN+rVV10_stress": {"about": "The film's stress beyond its crystal's, as the mean of its two faces. It's positive where a face would shrink, and x is along the cell's first axis.", "surface_stress_N_per_m": {"xx": 0.1, "yy": 1.08, "xy": 0.0}}, "levels_eV": {"the_top's_vacuum_over_the_bottom's": {"r²SCAN+rVV10": -0.01, "r²SCAN": -0.01, "PBEsol": -0.01, "LDA": -0.01}, "about_the_edges": "Against the vacuum beside each face. The film's own edges are its last filled and first empty levels, wherever in the film they lie. The crystal's edges are those of the bulk, placed by the mean potential at the middle layers' cations, so they leave out surface states and confinement.", "the_film's_own_edges": {"r²SCAN+rVV10": {"top": {"ionisation_energy": 7.75, "electron_affinity": 5.52}, "bottom": {"ionisation_energy": 7.76, "electron_affinity": 5.53}, "gap": 2.23}, "one-shot HSE06": {"top": {"ionisation_energy": 8.65, "electron_affinity": 5.19}, "bottom": {"ionisation_energy": 8.65, "electron_affinity": 5.2}, "gap": 3.45}}, "the_crystal's_edges": {"r²SCAN+rVV10": {"top": {"ionisation_energy": 7.74, "electron_affinity": 5.28}, "bottom": {"ionisation_energy": 7.75, "electron_affinity": 5.29}, "gap": 2.46}, "one-shot HSE06": {"top": {"ionisation_energy": 8.64, "electron_affinity": 4.97}, "bottom": {"ionisation_energy": 8.65, "electron_affinity": 4.97}, "gap": 3.68}}}, "r²SCAN+rVV10_structure": {"about": "Coordinations are Hoppe's effective ones, with their weighted bond lengths. An anion's charge is Bader's, with its hydrogens'. A face's anions are those down to 1.2 Å under its outer layer of cations.", "space_group_within_0.05_A": "P2_1/c", "its_cut_leaves_two_like_faces": true, "the_crystal": {"coordination": 6.0, "bond_A": 1.887, "bader_charge_e": 2.59, "anions": ["4 O on 3 cations at 1.89 Å, -1.30 e"]}, "layers_of_cations_from_the_top": {"coordination": [4.1, 6.0, 6.0, 6.0, 6.0, 4.1], "bond_A": [1.808, 1.884, 1.889, 1.889, 1.884, 1.809], "bader_charge_e": [2.45, 2.59, 2.59, 2.59, 2.59, 2.45]}, "spacings_between_them_A": [2.407, 2.418, 2.405, 2.418, 2.406], "their_changes_from_the_crystal's_percent": [0.0, 0.5, -0.1, 0.5, 0.0], "each_face's_anions_and_any_foreign_ones_inside": {"top": ["4 O on 2 cations at 1.83 Å, -1.22 e"], "bottom": ["4 O on 2 cations at 1.83 Å, -1.22 e"]}, "cell_A": [[4.404, 0.0, 0.0], [0.0, 5.259, 0.0], [0.0, 0.0, 27.8]], "fractional_positions": {"O": "0.3273 0.7268 0.7478; 0.1669 0.2269 0.7478; 0.6775 0.2048 0.6926; 0.8167 0.7048 0.6926; 0.2045 0.9687 0.6549; 0.2897 0.4687 0.6549; 0.6957 0.9039 0.6032; 0.7983 0.4039 0.6032; 0.3032 0.1741 0.5700; 0.1907 0.6740 0.5700; 0.6918 0.6048 0.5169; 0.8019 0.1048 0.5169; 0.3020 0.8765 0.4830; 0.1918 0.3764 0.4830; 0.6906 0.3071 0.4299; 0.8033 0.8071 0.4299; 0.1955 0.0774 0.3967; 0.2984 0.5774 0.3967; 0.7041 0.0124 0.3451; 0.7900 0.5124 0.3451; 0.3163 0.2764 0.3073; 0.1777 0.7764 0.3073; 0.8268 0.2535 0.2522; 0.6672 0.7535 0.2522", "Ge": "0.0744 0.9459 0.7168; 0.4199 0.4459 0.7168; 0.5075 0.1882 0.6302; 0.9868 0.6882 0.6302; 0.4937 0.8895 0.5432; 0.0001 0.3895 0.5432; 0.5001 0.5918 0.4567; 0.9936 0.0917 0.4567; 0.4868 0.2930 0.3697; 0.0075 0.7931 0.3697; 0.5735 0.0344 0.2832; 0.9205 0.5344 0.2832"}}, "run_times": ["a crystal's r²SCAN+rVV10 relaxation in VASP, with steps from PET-MAD (6 atoms): 347 s on 16 vCPUs (AMD EPYC).", "a search of the faces with the learned potential PET-MAD, 2 runs (36 atoms): 97 to 127 s each on 16 vCPUs (AMD EPYC, Intel Xeon).", "a film's r²SCAN+rVV10 relaxation in VASP, with steps from PET-MAD, 3 runs (36 atoms): 451 to 1,092 s each on 16 vCPUs (Intel Xeon).", "relaxations with the learned potential PET-MAD (36 atoms): 37 s on 8 vCPUs (Intel Xeon).", "a film's single points in VASP, in r²SCAN+rVV10, r²SCAN, PBEsol and the LDA, with Bader's charges by critic2 (36 atoms): 723 s on 16 vCPUs (Intel Xeon).", "a film's one-shot HSE06 single point in VASP, after one in r²SCAN+rVV10 (36 atoms): 1,632 s on 16 vCPUs (AMD EPYC).", "a crystal's single points in VASP, in r²SCAN+rVV10, r²SCAN, PBEsol and the LDA, with Bader's charges by critic2 (6 atoms): 152 s on 8 vCPUs (Intel Xeon).", "a crystal's one-shot HSE06 single point in VASP, after one in r²SCAN+rVV10, 2 runs (6 atoms): 217 to 287 s each on 16 vCPUs (Intel Xeon).", "a crystal's single points in VASP, in r²SCAN+rVV10, r²SCAN, PBEsol and the LDA, with Bader's charges by critic2 (6 atoms): 267 s on 16 vCPUs (AMD EPYC)."]}